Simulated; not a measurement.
{"formula": "RbGd2CuS4", "space_group": "Cmcm", "property": "orbital make-up of the electronic states", "method": {"name": "r²SCAN, with Löwdin's projections of the states", "program": "our DFT code", "known_error": "In our tests on 61 crystals, our DFT code and VASP agreed within 0.05 eV on a centre and 1 point on a share nine times in ten, but another choice of orbitals often changes a share by 10 to 60% of itself, and typically moves a centre by 0.1 eV, or by 0.3 for an early metal's d and 0.7 for a metal's p."}, "notes": ["Our DFT code projects the states on free atoms' orbitals, made orthogonal by Löwdin's method, and our own script averages over energy, so counts and shares are approximate.", "A shell's centre is the mean energy of the middle 80% of its filled states, over all its element's atoms, and its marks are the means around their 10% and 90% points. Its count includes its share of the bonds, so a formally empty shell has one too.", "r²SCAN puts Gd's filled 4f states about 3 eV too high, and its empty ones too low.", "Energies are from the valence-band top, and states are counted down to −12 eV, or −17 for Rb 4p, Gd 5d and S 3p. A shell may have gaps between its marks, so its centre is a mean and needn't be a level. Weight in a distant band can pull a mark far out, and the centre too.", "The shares of the highest filled and the lowest empty state are means over any states that are degenerate with them. Those within 0.3 eV can differ, since a flatter band nearby can outweigh that state.", "The rest of the states lies in shells that aren't named, such as most elements' outer s, or in no orbital, as between the atoms. Most metals' empty p shells aren't projected on, so their neighbours' counts and shares take in part of that weight.", "The d shell of Gd is wide enough to take in part of the neighbours' states, so its weight in the filled states can be too high.", "These states are calculated without spin–orbit coupling, which would split Gd 4f and Rb 4p.", "The remaining notes are on the crystal's structure and ground state.", "The gap in r²SCAN is typically 20 to 30% too narrow, by our tests.", "r²SCAN can choose the wrong magnetic order, or give one to a crystal that really has none."], "values": {"filled_shells": {"Rb 4p": {"electrons_per_atom": 6.0, "centre_eV": -10.61, "lower_mark_eV": -10.8, "upper_mark_eV": -10.5}, "Gd 5d": {"electrons_per_atom": 1.8, "centre_eV": null, "lower_mark_eV": null, "upper_mark_eV": -1.4}, "Gd 4f": {"electrons_per_atom": 7.1, "centre_eV": -4.91, "lower_mark_eV": -5.0, "upper_mark_eV": -4.8}, "Cu 3d": {"electrons_per_atom": 9.7, "centre_eV": -1.74, "lower_mark_eV": -3.4, "upper_mark_eV": -0.5}, "S 3p": {"electrons_per_atom": 4.8, "centre_eV": -2.82, "lower_mark_eV": -4.3, "upper_mark_eV": -1.0}}, "shares_within_0.3_eV_of_the_valence_band_top_percent": {"S 3p": 46, "Cu 3d": 46, "Gd 5d": 3, "Gd 4f": 2, "the rest": 3}, "shares_within_0.3_eV_of_the_conduction_band_bottom_percent": {"Gd 5d": 71, "Gd 4f": 11, "S 3p": 9, "Cu 3d": 1, "the rest": 8}, "shares_of_the_highest_filled_state_percent": {"S 3p": 48, "Cu 3d": 46, "Gd 4f": 3, "Gd 5d": 2, "the rest": 2}, "shares_of_the_lowest_empty_state_percent": {"Gd 5d": 74, "S 3p": 9, "Gd 4f": 4, "Cu 3d": 3, "the rest": 10}}, "structure": {"cell": {"a": 4.009, "b": 13.836, "c": 13.821}, "sites": [["Rb", "4c", 0, 0.1062, 0.25], ["Gd", "8f", 0, 0.3656, 0.0613], ["Cu", "4c", 0, 0.8339, 0.25], ["S", "4a", 0, 0, 0], ["S", "4c", 0, 0.423, 0.25], ["S", "8f", 0, 0.2601, 0.6103]], "relaxed_in": "r²SCAN", "starting_structure": "a measured one from the Crystallography Open Database"}, "ground_state": {"method": "r²SCAN", "program": "our DFT code", "energy_above_hull_meV_per_atom": 0, "magnetic_order": "antiferromagnetic"}, "notes_on_the_results": {"notes": ["Part of Gd 5d lies far down, among the s bands, which pull its lower mark down to −12.4 eV, and can pull its centre too, which comes out at −4.03 eV, so neither is given as a value.", "The highest energy at which Rb 4p holds most of the states is −10.45 eV, and the next band begins 5.20 eV above that."]}, "run_times": {"this_property": ["Our DFT code, r²SCAN single point with density of states (16 atoms, 147 k-points, 900-point k-mesh for the density of states, spin-polarised): 6.9 min on 16 vCPUs (AMD EPYC)."]}}